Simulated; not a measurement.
{"material": "amorphous Y₀.₆Hf₀.₄O₁.₇ on monolayer MoS₂", "family": "amorphous insulators on monolayer channels", "design": {"channel": "MoS2", "host": "Y", "guest": "Hf", "share": 0.4, "nitrogen": 0}, "what": "one periodic stack of amorphous Y₀.₆Hf₀.₄O₁.₇ and monolayer MoS₂, with two interfaces", "formula": "Hf16Mo12Y24H8O72S24", "method": "A stack is periodic, with one perfect trigonal prismatic sheet of 12 formula units between the two faces of a film of the insulator. The film was melted and quenched alone by the learned potential PET-MAD, with every mass set to 25 u, and four hydrogens on each face, which extra anions balance (two H₂O in an oxide). Restraints kept it within 21 Å, the anions apart, and each hydrogen on an anion near its face. That potential, with D3's dispersion, laid the sheet on the film and set the stack's height. Then r²SCAN+rVV10 relaxed its atoms for up to about eight steps at Γ, and r²SCAN at one other k-point lined up the sheet and the film's middle by the potentials at their atoms. The insulator's edges are medians over 6 cells of the glass alone, which PET-MAD quenched and r²SCAN relaxed. They are from PBE0 with 1/ε∞ of exact exchange, in one snapshot of PET-MAD's zero-point and 300 K vibrations. The sheet is cut from the 2H crystal, as r²SCAN+rVV10 relaxes that. Its edges are the free sheet's in HSE06, each moved as spin–orbit coupling moves r²SCAN's. The code is our DFT code, but for the crystal, the spin–orbit shifts and the glass's ε∞, which are VASP's.", "check_against_measurements": {"summary": "This method failed its check, against 20 barriers for holes by photoemission on MoS₂ and WS₂ of one or more layers. A change of insulator was 1.31 eV off (root mean square), where 0.5 was allowed and predicting no change gives 1.28. The values were 1.0 eV off, and the worst, one each of TiO₂ and ZnO, 2.5 eV. Three changes of channel on silica were 0.95 eV off, against 0.57. Six conduction edges by internal photoemission were from 0.4 eV too low to 1.4 eV too high. These figures are from before hydrogen was tethered to the anions in the melt. The channel's gap, which the barrier for electrons subtracts, is unchecked, as are the density, the permittivity and the bonds.", "properties": {}}, "caveats": ["The barriers rest on the dipoles of the film's faces, which the potential and the assumed amount of hydrogen set, and the standard errors leave that out. The potential feels no long-range field, and nothing keeps a film unpolarised. So a stack's barriers are for the film's middle, between faces whose own can differ by 2 eV. An insulator that is grown on a sheet may meet it quite differently, and its screening of the sheet's gap isn't included.", "A stack has a gap if r²SCAN gives it over 0.3 eV at its one k-point. The others are averaged in, and the mean is unsound if they are the majority.", "By our own rule, a cell is partly crystallised if its cations' strongest Bragg peak is over half a perfect crystal's. Glassy ones have 0.15 to 0.4 of it, and some lie between.", "The hybrid's gaps of these glasses can miss those of real films by about 2 eV either way. Silica's is 9.9 eV against a measured 8.9 (Afanas'ev and Stesmans, 2000).", "The quick quench leaves defects in some films, such as molecules of water, or silicon with under four anions."], "this_stack": {"electron_barrier_ev": 3.149, "hole_barrier_ev": 0.76, "r2scan_gap_at_one_k_point_ev": 1.305}, "mean_of_all_stacks": {"electron_barrier_ev": 3.19, "hole_barrier_ev": 0.718, "percent_with_a_gap": 100.0}, "partly_crystallised": false, "strongest_bragg_peak_of_the_cations": 0.478, "closest_pair_across_without_hydrogen": {"atoms": "S–O", "angstrom": 2.91}, "hydrogens_on_no_anion": 0, "oxygens_with_two_or_more_hydrogens": 0, "quench_ps": 14.1, "structure_from_learned_potential": {"lattice_angstrom": [[11.0, 0.0, 0.0], [-5.5, 9.526, 0.0], [0.0, 0.0, 22.904]], "sites_fractional": [["Mo", 0.1758, 0.6903, 0.0555], ["S", 0.842, 0.356, 0.987], ["S", 0.8466, 0.3584, 0.1222], ["Mo", 0.3426, 0.0206, 0.0568], ["S", 0.0088, 0.6881, 0.9873], ["S", 0.0085, 0.6875, 0.1237], ["Mo", 0.1762, 0.1873, 0.0551], ["S", 0.8412, 0.8512, 0.9872], ["S", 0.8417, 0.8551, 0.1228], ["Mo", 0.3427, 0.5204, 0.0547], ["S", 0.0102, 0.1883, 0.9863], ["S", 0.0083, 0.1885, 0.1217], ["Mo", 0.5076, 0.8526, 0.0551], ["S", 0.1782, 0.5264, 0.9883], ["S", 0.1763, 0.5232, 0.1214], ["Mo", 0.5092, 0.3541, 0.0562], ["S", 0.1764, 0.02, 0.9886], ["S", 0.174, 0.0211, 0.1244], ["Mo", 0.675, 0.686, 0.0554], ["S", 0.3436, 0.3532, 0.9875], ["S", 0.3407, 0.3538, 0.1233], ["Mo", 0.8423, 0.0198, 0.0537], ["S", 0.5091, 0.6871, 0.987], ["S", 0.5069, 0.6852, 0.1227], ["Mo", 0.6767, 0.1886, 0.0553], ["S", 0.3424, 0.855, 0.9881], ["S", 0.3427, 0.8535, 0.1242], ["Mo", 0.8423, 0.5223, 0.0553], ["S", 0.5086, 0.1874, 0.9885], ["S", 0.5106, 0.1883, 0.1243], ["Mo", 0.0083, 0.8534, 0.0557], ["S", 0.6747, 0.5192, 0.9877], ["S", 0.676, 0.5213, 0.1239], ["Mo", 0.0099, 0.3563, 0.0539], ["S", 0.6742, 0.0204, 0.987], ["S", 0.6768, 0.0195, 0.1214], ["Hf", 0.4022, 0.8344, 0.674], ["Hf", 0.1847, 0.0226, 0.4755], ["Y", 0.6099, 0.6659, 0.2971], ["Y", 0.8562, 0.9015, 0.6637], ["O", 0.4412, 0.0346, 0.4357], ["Y", 0.7269, 0.0154, 0.3014], ["O", 0.3643, 0.4889, 0.7398], ["O", 0.7172, 0.2535, 0.7444], ["O", 0.6355, 0.8366, 0.2376], ["Y", 0.5798, 0.6415, 0.7387], ["O", 0.8014, 0.8675, 0.7565], ["O", 0.1001, 0.248, 0.7838], ["O", 0.8024, 0.0963, 0.6863], ["O", 0.4931, 0.4739, 0.5368], ["Y", 0.5795, 0.7042, 0.5595], ["O", 0.3652, 0.2345, 0.4737], ["O", 0.1274, 0.2211, 0.46], ["O", 0.6622, 0.3144, 0.6202], ["Y", 0.657, 0.5044, 0.4529], ["O", 0.7872, 0.5504, 0.5588], ["O", 0.158, 0.8241, 0.4786], ["O", 0.0817, 0.0271, 0.5522], ["O", 0.599, 0.0725, 0.5318], ["O", 0.2858, 0.5602, 0.4804], ["O", 0.924, 0.4912, 0.6432], ["O", 0.0725, 0.8405, 0.7808], ["O", 0.0734, 0.0648, 0.672], ["O", 0.1516, 0.4489, 0.2352], ["O", 0.7651, 0.9392, 0.5814], ["O", 0.9591, 0.1686, 0.2842], ["O", 0.5823, 0.3345, 0.3835], ["O", 0.8386, 0.6355, 0.7213], ["Hf", 0.9032, 0.8263, 0.8169], ["O", 0.9825, 0.9933, 0.8673], ["O", 0.6707, 0.6658, 0.6418], ["O", 0.3977, 0.6348, 0.3208], ["Y", 0.2376, 0.2615, 0.7127], ["Y", 0.1823, 0.4998, 0.7726], ["O", 0.7776, 0.6307, 0.8394], ["O", 0.0982, 0.4427, 0.3571], ["Y", 0.6742, 0.1653, 0.4413], ["O", 0.1812, 0.35, 0.5663], ["O", 0.7891, 0.2204, 0.3548], ["Y", 0.7705, 0.4642, 0.7853], ["Hf", 0.6898, 0.0628, 0.6057], ["O", 0.3259, 0.9848, 0.8718], ["O", 0.2476, 0.9034, 0.6841], ["Y", 0.0716, 0.0223, 0.3098], ["O", 0.732, 0.1934, 0.2353], ["O", 0.9733, 0.9088, 0.4564], ["O", 0.9933, 0.7998, 0.6245], ["O", 0.2142, 0.0529, 0.3883], ["Hf", 0.851, 0.4038, 0.5487], ["Y", 0.177, 0.5294, 0.6043], ["Y", 0.3825, 0.8751, 0.5035], ["O", 0.8947, 0.9813, 0.3598], ["Y", 0.0544, 0.6974, 0.7029], ["Hf", 0.2865, 0.9548, 0.7886], ["Hf", 0.305, 0.3897, 0.4961], ["O", 0.7348, 0.7172, 0.4943], ["O", 0.5618, 0.774, 0.8115], ["O", 0.0486, 0.5747, 0.5404], ["O", 0.3859, 0.1636, 0.3047], ["O", 0.8718, 0.2502, 0.5939], ["O", 0.9265, 0.3383, 0.4771], ["Y", 0.3266, 0.9338, 0.3549], ["O", 0.9053, 0.5921, 0.4257], ["Y", 0.9437, 0.3589, 0.2696], ["O", 0.8175, 0.0622, 0.4579], ["O", 0.813, 0.1287, 0.8376], ["Y", 0.5132, 0.1912, 0.7014], ["Y", 0.4885, 0.2244, 0.5543], ["Hf", 0.4316, 0.6753, 0.4097], ["O", 0.8375, 0.4819, 0.2947], ["Hf", 0.8965, 0.3177, 0.6917], ["Hf", 0.7771, 0.8702, 0.4321], ["O", 0.4638, 0.9715, 0.7526], ["O", 0.4264, 0.4738, 0.4127], ["O", 0.09, 0.8197, 0.3231], ["O", 0.2279, 0.6484, 0.6891], ["O", 0.6772, 0.332, 0.4951], ["O", 0.3875, 0.743, 0.59], ["O", 0.3334, 0.1442, 0.7615], ["O", 0.5094, 0.0296, 0.6391], ["Y", 0.9852, 0.2165, 0.3893], ["Hf", 0.249, 0.4437, 0.3022], ["O", 0.2397, 0.7259, 0.8049], ["Y", 0.9802, 0.1564, 0.533], ["O", 0.7317, 0.6595, 0.3739], ["O", 0.8427, 0.7579, 0.2704], ["O", 0.4418, 0.4383, 0.2782], ["Hf", 0.7383, 0.5249, 0.6471], ["Hf", 0.3712, 0.2599, 0.3786], ["O", 0.3552, 0.2019, 0.6378], ["O", 0.5733, 0.8248, 0.6901], ["Hf", 0.1848, 0.0029, 0.6236], ["O", 0.5499, 0.8013, 0.4765], ["O", 0.1063, 0.4055, 0.867], ["Y", 0.0895, 0.5659, 0.4437], ["O", 0.5981, 0.4251, 0.7179], ["O", 0.0958, 0.37, 0.6834], ["O", 0.3084, 0.012, 0.551], ["O", 0.97, 0.479, 0.7567], ["Hf", 0.9998, 0.1824, 0.856], ["O", 0.3006, 0.7478, 0.4073], ["Y", 0.6757, 0.9959, 0.7698], ["Y", 0.6134, 0.2456, 0.303], ["O", 0.5317, 0.0203, 0.317], ["Hf", 0.9004, 0.6542, 0.3412], ["Y", 0.9518, 0.7492, 0.5248], ["O", 0.6222, 0.821, 0.3678], ["O", 0.1987, 0.2553, 0.339], ["H", 0.5477, 0.824, 0.2231], ["H", 0.7036, 0.1647, 0.1956], ["H", 0.8671, 0.7446, 0.2315], ["H", 0.4242, 0.3531, 0.2588], ["H", 0.3442, 0.061, 0.897], ["H", 0.4794, 0.7498, 0.8344], ["H", 0.2023, 0.7161, 0.8439], ["H", 0.1095, 0.4559, 0.9019]]}, "structure_after_r2scan": {"lattice_angstrom": [[11.0, 0.0, 0.0], [-5.5, 9.526, 0.0], [0.0, 0.0, 22.904]], "sites_fractional": [["Mo", 0.1365, 0.7088, 0.0527], ["S", 0.8033, 0.375, 0.983], ["S", 0.8048, 0.3761, 0.1193], ["Mo", 0.3044, 0.0408, 0.0533], ["S", 0.9705, 0.709, 0.9835], ["S", 0.9689, 0.7082, 0.1204], ["Mo", 0.1381, 0.2079, 0.0528], ["S", 0.8023, 0.8724, 0.9835], ["S", 0.8044, 0.8754, 0.1202], ["Mo", 0.303, 0.5403, 0.0528], ["S", 0.9719, 0.2064, 0.9832], ["S", 0.9696, 0.2077, 0.1198], ["Mo", 0.4686, 0.8726, 0.0523], ["S", 0.1381, 0.5441, 0.9851], ["S", 0.1352, 0.5409, 0.1201], ["Mo", 0.4705, 0.3748, 0.0533], ["S", 0.1395, 0.0417, 0.9848], ["S", 0.1366, 0.0406, 0.1212], ["Mo", 0.6367, 0.7079, 0.0526], ["S", 0.3048, 0.3744, 0.9847], ["S", 0.3033, 0.3743, 0.1215], ["Mo", 0.8035, 0.0398, 0.0512], ["S", 0.4693, 0.7065, 0.9841], ["S", 0.4689, 0.7062, 0.1207], ["Mo", 0.6375, 0.2079, 0.0516], ["S", 0.3028, 0.8738, 0.9849], ["S", 0.3033, 0.8735, 0.1215], ["Mo", 0.8033, 0.5418, 0.0516], ["S", 0.4699, 0.2083, 0.9848], ["S", 0.4723, 0.2081, 0.1212], ["Mo", 0.9701, 0.8752, 0.0519], ["S", 0.6356, 0.5409, 0.9843], ["S", 0.638, 0.5422, 0.121], ["Mo", 0.9702, 0.3746, 0.0512], ["S", 0.635, 0.0393, 0.9834], ["S", 0.6366, 0.0393, 0.1187], ["Hf", 0.4123, 0.8387, 0.6722], ["Hf", 0.1946, 0.0118, 0.4756], ["Y", 0.623, 0.6569, 0.2996], ["Y", 0.8649, 0.8921, 0.664], ["O", 0.4618, 0.0268, 0.4366], ["Y", 0.7413, 0.0096, 0.3028], ["O", 0.3795, 0.4803, 0.7395], ["O", 0.7293, 0.2479, 0.7432], ["O", 0.6411, 0.8253, 0.2388], ["Y", 0.5988, 0.6208, 0.7456], ["O", 0.8038, 0.8594, 0.757], ["O", 0.1055, 0.2417, 0.78], ["O", 0.8298, 0.0982, 0.6897], ["O", 0.5071, 0.4773, 0.5379], ["Y", 0.5951, 0.7028, 0.5615], ["O", 0.3787, 0.2236, 0.4786], ["O", 0.1402, 0.2066, 0.4631], ["O", 0.6685, 0.3165, 0.6226], ["Y", 0.6684, 0.4952, 0.4601], ["O", 0.7994, 0.5442, 0.5589], ["O", 0.1732, 0.8141, 0.4751], ["O", 0.0824, 0.0047, 0.551], ["O", 0.6116, 0.0546, 0.5357], ["O", 0.2943, 0.5483, 0.4828], ["O", 0.9344, 0.4854, 0.6446], ["O", 0.0792, 0.8312, 0.7837], ["O", 0.0804, 0.0571, 0.67], ["O", 0.1633, 0.4471, 0.2354], ["O", 0.7873, 0.9386, 0.5813], ["O", 0.9739, 0.1672, 0.2857], ["O", 0.5968, 0.331, 0.3881], ["O", 0.8505, 0.6287, 0.7234], ["Hf", 0.9078, 0.8195, 0.8158], ["O", 0.9819, 0.9863, 0.8669], ["O", 0.677, 0.6587, 0.6469], ["O", 0.4099, 0.6213, 0.3227], ["Y", 0.2455, 0.2578, 0.7064], ["Y", 0.2026, 0.4984, 0.7709], ["O", 0.7609, 0.6239, 0.8328], ["O", 0.1135, 0.4354, 0.3582], ["Y", 0.6929, 0.1537, 0.4463], ["O", 0.1921, 0.3392, 0.5697], ["O", 0.8015, 0.2104, 0.3582], ["Y", 0.7829, 0.4547, 0.786], ["Hf", 0.6969, 0.0444, 0.6129], ["O", 0.3425, 0.004, 0.8698], ["O", 0.2538, 0.8962, 0.6861], ["Y", 0.0838, 0.0122, 0.3149], ["O", 0.7521, 0.2028, 0.2358], ["O", 0.9872, 0.8923, 0.4505], ["O", 1.0, 0.7869, 0.6268], ["O", 0.235, 0.0462, 0.3892], ["Hf", 0.8644, 0.3965, 0.551], ["Y", 0.1956, 0.5281, 0.6032], ["Y", 0.3953, 0.8627, 0.5033], ["O", 0.905, 0.9784, 0.3609], ["Y", 0.0651, 0.688, 0.7044], ["Hf", 0.2946, 0.9525, 0.7872], ["Hf", 0.3166, 0.3787, 0.4998], ["O", 0.7526, 0.7148, 0.498], ["O", 0.5476, 0.767, 0.7985], ["O", 0.0619, 0.5696, 0.5419], ["O", 0.4076, 0.1719, 0.3058], ["O", 0.8747, 0.2405, 0.5978], ["O", 0.9422, 0.3285, 0.481], ["Y", 0.3424, 0.9237, 0.3569], ["O", 0.9147, 0.5822, 0.4313], ["Y", 0.9596, 0.3581, 0.2752], ["O", 0.8337, 0.0524, 0.46], ["O", 0.8234, 0.1309, 0.8368], ["Y", 0.5226, 0.1916, 0.7021], ["Y", 0.5013, 0.1961, 0.5573], ["Hf", 0.443, 0.6617, 0.4113], ["O", 0.8503, 0.4807, 0.3008], ["Hf", 0.9133, 0.3133, 0.6923], ["Hf", 0.7886, 0.859, 0.4326], ["O", 0.473, 0.9698, 0.7518], ["O", 0.4357, 0.4611, 0.4156], ["O", 0.1043, 0.8109, 0.3274], ["O", 0.2456, 0.6473, 0.6894], ["O", 0.6894, 0.3183, 0.4991], ["O", 0.3977, 0.7409, 0.5897], ["O", 0.3364, 0.1382, 0.7594], ["O", 0.5135, 0.0358, 0.6369], ["Y", 0.0012, 0.2104, 0.3922], ["Hf", 0.2619, 0.4323, 0.301], ["O", 0.2507, 0.7244, 0.8056], ["Y", 0.9879, 0.1462, 0.5363], ["O", 0.7416, 0.6534, 0.3786], ["O", 0.8619, 0.7631, 0.2757], ["O", 0.4542, 0.4324, 0.2744], ["Hf", 0.7527, 0.5225, 0.6467], ["Hf", 0.3872, 0.2545, 0.383], ["O", 0.3602, 0.1904, 0.6367], ["O", 0.606, 0.8649, 0.6745], ["Hf", 0.1904, 0.9913, 0.6228], ["O", 0.5625, 0.7893, 0.4769], ["O", 0.1301, 0.4007, 0.867], ["Y", 0.1042, 0.5606, 0.4455], ["O", 0.6119, 0.4207, 0.7221], ["O", 0.1144, 0.3724, 0.6826], ["O", 0.3106, 0.9906, 0.5521], ["O", 0.9853, 0.4741, 0.7587], ["Hf", 0.0098, 0.1798, 0.8527], ["O", 0.3155, 0.7376, 0.4081], ["Y", 0.6884, 0.9975, 0.7673], ["Y", 0.6309, 0.2423, 0.3083], ["O", 0.5436, 0.013, 0.314], ["Hf", 0.9132, 0.6507, 0.3483], ["Y", 0.9671, 0.7415, 0.5242], ["O", 0.6329, 0.8134, 0.3682], ["O", 0.213, 0.2476, 0.3415], ["H", 0.5473, 0.8082, 0.2314], ["H", 0.7085, 0.1537, 0.2003], ["H", 0.8901, 0.7448, 0.2383], ["H", 0.4391, 0.337, 0.27], ["H", 0.3687, 0.0934, 0.887], ["H", 0.4621, 0.7532, 0.8163], ["H", 0.1904, 0.7036, 0.8393], ["H", 0.129, 0.4549, 0.8997]]}, "definitions": "The barrier for holes is the channel's valence edge less the insulator's, and that for electrons is the insulator's conduction edge less the channel's. By our own rule, the glass's valence edge passes over one filled level for every 20 anions, which in oxides usually puts it 0.2 to 0.7 eV under the highest, and with nitrogen can put it further. Its conduction edge passes over up to as many empty levels that are spread over fewer than ten atoms.", "run_times": ["r²SCAN and HSE06 on the channel in our DFT code, 2 runs (3 to 12 atoms): 8 to 30 s each on 16 vCPUs (AMD EPYC, Intel Xeon).", "melt, quench and vibrations of the glass with PET-MAD, 6 runs (100 atoms): 817 to 2,435 s each on 4 vCPUs (AMD EPYC, Intel Xeon).", "r²SCAN relaxation of the glass in our DFT code, 6 runs (100 atoms): 162 to 617 s each on 16 vCPUs (AMD EPYC, Intel Xeon).", "levels of the glass in our DFT code, once with HSE06 and twice with dielectric-dependent PBE0, 6 runs (100 atoms): 438 to 1,400 s each on 16 vCPUs (AMD EPYC, Intel Xeon).", "melt and quench of the film with PET-MAD, 16 runs (120 atoms): 1,309 to 3,450 s each on 4 vCPUs (AMD EPYC).", "relaxation of the sheet on the film with PET-MAD and D3, 16 runs (156 atoms): 370 to 601 s each on 4 vCPUs (AMD EPYC).", "r²SCAN+rVV10 relaxation of the stack in our DFT code, 16 runs (156 atoms): 68 to 135 s each on 16 vCPUs (AMD EPYC, Intel Xeon)."]}